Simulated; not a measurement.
{"formula": "MgMn3Rh3P4", "space_group": "P-6m2", "property": "electric field gradients and quadrupole couplings", "method": {"name": "r²SCAN", "program": "dft", "known_error": "In our tests on 74 crystals, none a known magnet or with a U, 83 quadrupole couplings lay typically 10% from the measured ones, but small ones can be far off, and in four salts with nearly degenerate d orbitals Fe's Mössbauer splittings were mostly 1.6 to 3 times too large."}, "notes": ["The gradients are for atoms at rest. Vzz is the tensor's principal value of largest size. A coupling is the size of eQVzz/h, for the isotope's tabulated quadrupole moment Q (Stone, IAEA, INDC(NDS)-0833, 2021). A site's number counts its element's sites in the structure's order.", "The gradients are those of the magnetic state, whose order, uneven filling of the orbitals or slight distortion can give a site a gradient or an asymmetry that the structure's symmetry forbids. Where it makes a site's atoms differ, the largest is given. An NQR line leaves out the hyperfine field of that order, which would split it.", "The remaining notes are on the crystal's structure and ground state.", "r²SCAN can give a metal moments that are too large, or that the real one lacks, and can choose the wrong order."], "caution": "Some of these results are doubtful; see the notes after them.", "values": {"sites": {"Mg": {"Vzz_1e21_V_per_m2": 0.01}, "Mn": {"Vzz_1e21_V_per_m2": -4.44, "asymmetry": 0.26, "Vzz_axis": "at right angles to c (towards a neighbouring P)", "isotope": "55Mn", "quadrupole_coupling_size_MHz": 35.4, "highest_NQR_line_MHz": 10.5}, "Rh": {"Vzz_1e21_V_per_m2": 1.32, "asymmetry": 0.28}, "P1": {"Vzz_1e21_V_per_m2": -0.98, "asymmetry": 0.0}, "P2": {"Vzz_1e21_V_per_m2": 0.82, "asymmetry": 0.96}}}, "structure": {"cell": {"a": 7.06, "c": 3.519}, "sites": [["Mg", "1a", 0, 0, 0], ["Mn", "3j", 0.54, 0.46, 0], ["Rh", "3k", 0.1979, 0.8021, 0.5], ["P", "1c", "1/3", "2/3", 0], ["P", "3k", 0.8215, 0.1785, 0.5]], "relaxed_in": "r²SCAN", "starting_structure": "a calculated one from the Open Quantum Materials Database"}, "ground_state": {"method": "r²SCAN", "program": "dft", "energy_above_hull_meV_per_atom": 1, "magnetic_order": "antiferromagnetic"}, "notes_on_the_results": {"notes": ["By Löwdin's projections, Mn's d orbitals hold 5.72 electrons, and dxy + dx²−y² − (dxz + dyz)/2 − dz² is −0.21, with z along the axis of Vzz. These counts move charge from anions to cations, so they compare only between sites with like neighbours, and to about 0.03 electron. A positive imbalance makes Vzz more positive, but uneven p orbitals, which aren't counted, often outweigh it.", "At Mg, Rh, P1 and P2, a coarser mesh of k-points may change the gradient by up to a quarter, or by 0.04 × 10²¹ V/m² where it is small.", "At Mg the asymmetry comes out as 0.00, and 25Mg's coupling and highest NQR line as 0.035 and 0.01 MHz. Only Vzz is given as a value, and it shows only that the gradient is near zero, since in a metal so small a one may be mostly the k-mesh's noise.", "Where the asymmetry is near 1, Vzz's sign and axis say little."]}, "run_times": {"this_property": ["r²SCAN single point with electric field gradients, 2 runs (22 atoms, spin-polarised): 46 s (7×7×7 k-mesh) and 70 s (9×9×9 k-mesh) on 16 vCPUs (AMD EPYC).", "r²SCAN single point (22 atoms, 7×7×7 k-mesh, spin-polarised): 59 s on 16 vCPUs (AMD EPYC).", "Together these used 47 vCPU-minutes."]}}